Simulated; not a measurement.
{"formula": "FeSO4", "space_group": "Pnma", "property": "surface energy and band edges", "of": {"face": "(1 0 0)", "termination": "O, with S at 1.50 Å and 3 O at 1.97 Å beneath it as cut"}, "method": {"name": "r²SCAN+U (U = 2.5 eV on Fe) on a slab, with HSE06 for the band edges that are marked so", "program": "dft", "known_error": "Magnets with a gap are untested, and on ten faces of other crystals ionisation energies were on average 0.8 eV too low in r²SCAN and 0.4 eV off in HSE06, and up to 1.7 and 1.1 too low. No slab in those tests had a U."}, "notes": ["The slab was started in the crystal's magnetic order, and no other was tried at the face.", "The moments are sizes, for each element's outermost atoms, however deep those lie. Each is within a sphere whose radius is about 0.4 of its atom's shortest bond, so a change in that bond at the face changes the value by that alone.", "The cut isn't flat, but goes round some atoms.", "The cut breaks 12.2 Fe–O (2.16 Å) bonds per nm², for the two new faces together.", "In the slab's middle, the orbitals that have a U started from the crystal's own filling. Near its faces they went on from a thinner slab's, which had started from that too. The free atoms were slightly shaken. The outer ions' other fillings weren't searched, and one may lie lower.", "The slab is bare and stoichiometric. A learned potential (PET-OMat) chose its cut and starting positions, from which r²SCAN+U relaxed it, with its middle held. A reconstruction may have been missed.", "The remaining notes are on the crystal's structure and ground state.", "In our tests on oxides, the gap in r²SCAN with a U missed measured ones by 0.5 eV on average, and was about as often too wide as too narrow.", "r²SCAN+U can choose the wrong magnetic order, or give one to a crystal that really has none."], "caution": "Some of these results are doubtful; see the notes after them.", "structure": {"cell": {"a": 8.752, "b": 6.8, "c": 4.808}, "sites": [["Fe", "4a", 0, 0, 0], ["S", "4c", 0.1777, 0.25, 0.4769], ["O", "4c", 0.1217, 0.25, 0.7682], ["O", "4c", 0.3488, 0.25, 0.4685], ["O", "8d", 0.1255, 0.0701, 0.3377]], "relaxed_in": "r²SCAN+U (U = 2.5 eV on Fe)", "starting_structure": "a measured one from the Crystallography Open Database", "slab": {"atoms": 72, "thickness_A": 26.3, "surface_cell": {"a": 4.81, "b": 6.8, "gamma": 90.0}}}, "values": {"surface_energy_J_per_m2": 0.74, "ionisation_energy_eV": 8.45, "electron_affinity_eV": 4.92, "ionisation_energy_hse06_eV": 8.75, "electron_affinity_hse06_eV": 4.5, "gap_at_face_eV": 3.53, "tensile_surface_stress_averaged_over_directions_N_per_m": 0.4, "outer_atoms_move_out_from_slab_middle_A": {"O": -0.04}, "moment_within_spheres_of_topmost_atoms_μB": {"Fe": 3.34}, "their_moment_within_spheres_in_the_crystal_μB": {"Fe": 3.44}}, "ground_state": {"method": "r²SCAN+U", "program": "dft", "energy_above_hull_meV_per_atom": 0, "magnetic_order": "antiferromagnetic"}, "notes_on_the_results": {"notes": ["Those differ slightly, which adds to the error of any difference between the runs, and can by itself fail a check.", "In HSE06 the crystal and the slab may have their open shells in different states, so its band edges are less sure.", "Another cut of this face gives 0.81 J/m²."]}, "run_times": {"this_property": ["The learned potential PET-OMat, first guess at the structure, which DFT may not use (24 atoms): 12 s on 4 vCPUs (AMD EPYC).", "The learned potential PET-OMat, screening and relaxations of candidate slabs, 4 runs: from 2.9 min (at most 96 atoms, 1 face) to 12 min (at most 96 atoms, 12 faces) on 16 vCPUs (AMD EPYC), summing to 25 min.", "r²SCAN+U relaxation in a fixed cell, 10 runs (spin-polarised): from 39 s (24 atoms, 45 k-points, 6 steps) to 4.3 min (48 atoms, 12 k-points, cell with vacuum, 9 steps) on 16 vCPUs (AMD EPYC), summing to 21 min.", "r²SCAN+U single point, 15 runs (spin-polarised): from 10 s (24 atoms, 45 k-points) to 2.5 min (120 atoms, 9 k-points, cell with vacuum) on 16 vCPUs (AMD EPYC), summing to 12 min.", "r²SCAN+U single point with band energies, 5 runs (spin-polarised): from 9 s (24 atoms, 45 k-points, bands at 1 k-point) to 6.5 min (120 atoms, 9 k-points, bands at 20 k-points, cell with vacuum) on 16 vCPUs (AMD EPYC), summing to 15 min.", "r²SCAN+U single point with band energies (24 atoms, 24 k-points, bands at 1 k-point, spin-polarised): 20 s on 4 vCPUs (AMD EPYC).", "HSE06 single point (24 atoms, 24 k-points, spin-polarised): 51 s on 16 vCPUs (AMD EPYC).", "HSE06 single point, with its SCF unconverged (72 atoms, 4 k-points, spin-polarised, cell with vacuum): 8.8 min on 32 vCPUs (AMD EPYC).", "HSE06 single point (72 atoms, 4 k-points, spin-polarised, cell with vacuum): 1.7 h on 32 vCPUs (AMD EPYC).", "HSE06 single point, 3 runs (48 atoms, 6 k-points, spin-polarised, cell with vacuum): 45 to 53 min each on 16 vCPUs (AMD EPYC), summing to 2.5 h.", "r²SCAN+U relaxation in a fixed cell, with its SCF unconverged (48 atoms, 8 k-points, spin-polarised, cell with vacuum): 6.8 min on 16 vCPUs (AMD EPYC).", "r²SCAN+U relaxation in a fixed cell (48 atoms, 8 k-points, spin-polarised, cell with vacuum, 9 steps): 24 min on 32 vCPUs (AMD EPYC).", "Together these used 132 vCPU-hours.", "These runs were for 4 cuts of its faces together."]}}